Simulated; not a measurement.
{"step": "NH3* → NH2* + H*", "face": "η₂-CuAl(001)", "about": "Part of a network of reactions for the thermal atomic layer deposition of CuAl on itself. The slab was cut from the crystal at rev-vdW-DF2's lattice (a = 12.064, b = 4.085, c = 6.914 Å), and is 11.3 Å thick, with its lowest 70% of atoms held and Al and Cu outermost. That cell is monoclinic, with β = 124.9°. In rev-vdW-DF2 it had the lowest surface energy of 43 endings of 6 low-index faces that aren't polar, each in its smallest cell, at chemical potentials midway between those of the film's equilibria with its two neighbouring solids. In rev-vdW-DF2's tests of this slab with Cl, CO and an adatom, a finer k-mesh than the energies' moved an energy of adsorption by up to 0.02 eV (1.6%), a wider cell (where the site was the same) by 0.01 eV (1.1%), and more held layers by 0.05 eV (3.6%), where the percentages are of those energies' mean size. The film is taken to be this form of the crystal, though it may grow in another, or be amorphous.", "method": "Plane-wave PAW DFT in our DFT code. rev-vdW-DF2 made the structures and vibrations, from starts that learned potentials proposed, and r²SCAN+rVV10, optB88-vdW and RPBE are single points on those structures. optB88-vdW is close kin to rev-vdW-DF2, so their agreement shows little, and RPBE has no dispersion, so it binds large fragments too weakly. A star marks what is adsorbed. Each fragment is alone in its cell on a clean face, where a film that grows is crowded and rough. Energies are electronic, with no zero-point energy unless they say so. The slab is Al60Cu55, with its lowest 80 atoms held, in a cell of 1.23 nm² by 27.5 Å, with a dipole correction. Its k-mesh is 2×2 shifted for structures and 3×3 shifted for energies, which are extrapolated from a Gaussian smearing of 0.2 eV. Each energy had a search for lower electronic states. rev-vdW-DF2's also tested for a magnet, and the other methods have spin only where it found one. Wavenumbers are with the slab held still, so by the reduced mass the stretch of a bond to one of its atoms is too low, by up to about half where that atom is much the lighter. Reactants and products are each at their lowest found, and apart, from runs that aren't among those timed here. Free molecules and solids were relaxed in rev-vdW-DF2 too, in cells and meshes of their own, and each method has one cutoff for them and the slab. Atoms count as bonded within 1.22 times the sum of their covalent radii plus 0.1 Å, and hollows of different stacking aren't told apart.", "search": "The learned potential PET-MAD began 18 scans and 40 guesses with the bonds half made, and refined the lowest, which it also tried at 24 other places. Another learned potential climbed from 32 copies of the lowest tops. DFT tried 4 of the lowest paths, and a lower one may exist. Moves between sites and conformers are taken to be faster than the step. One calculator jumped between all these structures, which is the likely cause of any warning on its trajectory's energy.", "known_errors": ["Against 15 barriers of small molecules on Ru, Rh, Ir and NiAl, derived from measurements (three are those of functionals that match molecular beams, one of them RPBE), the mean absolute error was 0.41 eV (46% of the mean size) in rev-vdW-DF2, 0.50 (55%) in r²SCAN+rVV10, 0.35 (39%) in optB88-vdW and 0.16 (18%) in RPBE. On average rev-vdW-DF2 put the 7 from the gas 0.56 eV (77%) too low, the 5 splittings on the surface 0.29 eV (31%) too low and the 3 recombinations 0.28 eV (22%) too high. In rev-vdW-DF2, 29 differences between them of over 0.2 eV (0.87 on average) were 58% off, and 86% had the right sign. So rev-vdW-DF2 missed our pass mark (0.2 eV and 25%, with differences under 50% off and 85% right in sign). RPBE met it. Trends between faces are barely tested. No measured case had a halogen, a precursor or a large ligand, or was on Mo or a silicide.", "A random 162 steps were searched again on PET-MAD alone, about three times as hard and from another seed. In rev-vdW-DF2 its top was over 0.1 eV lower (about 14% of a typical barrier) in 24, and that much higher in 11. Only 10 of the lower ones were converged saddles that lead to the products, and those were at most 0.5 eV lower.", "As a test of the program alone, VASP made r²SCAN+rVV10 single points on the same structures for 1099 steps of smaller fragments without spin. Its barriers differed from our DFT code's by a mean 0.004 eV (0.6% of their mean size), and by at most 0.03."], "outcome": "The top is a saddle that was converged on DFT's forces, with a negative curvature along its mode. DFT relaxations from its two sides gave the structures before and after it. Those could stop at 0.05 eV/Å, so either may be a shelf and no true minimum.", "top_above_the_reactants_eV": {"rev-vdW-DF2": 0.95, "r²SCAN+rVV10": 1.2, "optB88-vdW": 0.86, "RPBE": 1.06, "range": "0.34 eV, 33% of their mean size (0.34 eV without RPBE)"}, "top_above_the_free_molecule_eV": {"rev-vdW-DF2": -0.17, "r²SCAN+rVV10": -0.05, "optB88-vdW": -0.26, "RPBE": 0.31, "range": "0.57 eV, 289% of their mean size (0.21 eV without RPBE)", "signs": "differ, but only by RPBE's"}, "reaction_energy_eV": {"rev-vdW-DF2": -0.35, "r²SCAN+rVV10": -0.2, "optB88-vdW": -0.5, "RPBE": -0.24, "range": "0.30 eV, 93% of their mean size (0.30 eV without RPBE)", "signs": "agree"}, "rates": {"about": "By transition-state theory, at kT/h over the highest in free energy of the top and the two sides, with no tunnelling, diffusion or count of equivalent paths. Where two fragments meet, a constant is per site, and is to be multiplied by both coverages. The adsorbate's atoms vibrate harmonically on a rigid slab, with imaginary modes and those under 50 cm⁻¹ raised to that, which understates the entropy of what is loosely bound.", "°C": [200, 300, 400], "forward": {"rev-vdW-DF2_zero_point_change_to_the_top_eV": -0.23, "rev-vdW-DF2_prefactor_over_the_top_at_300_°C_per_s": "1.9e+12", "log10_rate_constant_per_s": {"rev-vdW-DF2": [4.5, 5.9, 6.9], "r²SCAN+rVV10": [1.9, 3.7, 5.1], "optB88-vdW": [5.4, 6.7, 7.6], "RPBE": [3.4, 5.0, 6.1], "range": [3.5, 3.0, 2.5], "range_without_RPBE": [3.5, 3.0, 2.5]}}, "backward": {"rev-vdW-DF2_zero_point_change_to_the_top_eV": -0.08, "rev-vdW-DF2_prefactor_over_the_top_at_300_°C_per_s": "1.3e+13", "log10_rate_constant_per_s": {"rev-vdW-DF2": [0.0, 2.4, 4.0], "r²SCAN+rVV10": [-1.0, 1.5, 3.3], "optB88-vdW": [-0.7, 1.8, 3.5], "RPBE": [0.1, 2.4, 4.0], "range": [1.1, 0.9, 0.7], "range_without_RPBE": [1.0, 0.9, 0.7]}}, "from_the_gas": {"about": "Of an ideal gas that is trapped at every collision, and then either leaves or takes this step, on 15 sites a nm².", "collisions_per_site_and_s_at_10_Pa": [20000.0, 18000.0, 16000.0], "log10_chance_per_collision": {"rev-vdW-DF2": [-0.3, -0.6, -0.9], "r²SCAN+rVV10": [-1.4, -1.6, -1.7], "optB88-vdW": [0.0, -0.2, -0.3], "RPBE": [-5.2, -4.7, -4.4], "range": [5.2, 4.5, 4.1], "range_without_RPBE": [1.4, 1.4, 1.4]}}}, "in_rev-vdW-DF2": {"apart": {"NH3*": "N to 1 Al", "H*": "H to 1 Al", "NH2*": "N to 2 Al"}, "along_the_path": {"before": {"eV_against_the_top_on_the_structures_mesh": -0.98, "parting_N1–H2_Å": 1.03, "bonded": "N to 1 Al"}, "top": {"eV_against_the_top_on_the_structures_mesh": 0.0, "parting_N1–H2_Å": 1.57, "bonded": "N to 1 Al; H to 1 Al"}, "after": {"eV_against_the_top_on_the_structures_mesh": -0.66, "parting_N1–H2_Å": 3.4, "bonded": "N to 1 Al; H to 1 Al"}}, "at_the_top": {"bonds_to_the_slab_Å": {"N1–Al(s)": [1.9], "H2–Al(s)": [1.81]}, "own_bonds_Å": {"N1–H3": 1.02, "N1–H4": 1.02}, "bader_charge_e": -0.91, "bader_charges_e": {"N1": -1.3, "H2": -0.32, "H3": 0.36, "H4": 0.35}, "work_function_eV": {"clean": 4.09, "with_it": 3.95}, "largest_move_of_a_slab_atom_Å": 0.43, "wavenumbers_cm-1": "1121i 130 254 319 479 608 649 852 994 1492 3372 3468", "structure_Å": "N1 0.00 0.00 1.93; H2 0.26 -1.50 1.56; H3 0.73 0.23 2.61; H4 -0.90 -0.04 2.42; Al(s) 0.12 0.79 0.21; Al(s) 0.37 -2.80 0.31"}}, "notes": ["No barrier was sought between the gas and its adsorbed state."], "run_times": ["a search for a fragment's poses with the learned potential PET-MAD (119 atoms): 236 s on 16 vCPUs (AMD EPYC).", "a search for a step's saddles with the learned potential PET-MAD (119 atoms): 1,297 s on 16 vCPUs (AMD EPYC).", "rev-vdW-DF2 search for a saddle and its ends in our DFT code, with the learned potential PET-MAD choosing the steps, 2 runs (119 atoms): 864 to 1,511 s each on 16 vCPUs (AMD EPYC, Intel Xeon).", "rev-vdW-DF2 relaxation of a slab in our DFT code (115 atoms): 109 s on 16 vCPUs (Intel Xeon).", "rev-vdW-DF2 single point on a slab in our DFT code, with a search for lower electronic states, 3 runs (115 to 119 atoms): 61 to 696 s each on 16 vCPUs (Intel Xeon).", "r²SCAN+rVV10 single point on a slab in our DFT code, with a search for lower electronic states, 2 runs (115 to 119 atoms): 171 to 588 s each on 16 vCPUs (AMD EPYC, Intel Xeon).", "optB88-vdW single point on a slab in our DFT code, with a search for lower electronic states, 2 runs (115 to 119 atoms): 64 to 266 s each on 16 vCPUs (AMD EPYC, Intel Xeon).", "RPBE single point on a slab in our DFT code, with a search for lower electronic states, 2 runs (115 to 119 atoms): 43 to 103 s each on 16 vCPUs (AMD EPYC, Intel Xeon).", "searches for saddles and their ends with a learned potential, and not DFT (119 atoms): 24 s on one shared H100.", "rev-vdW-DF2 force constants of an adsorbate by finite differences in our DFT code (119 atoms): 577 s on 16 vCPUs (Intel Xeon)."]}